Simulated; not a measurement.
{"formula": "Zr6AgAl", "space_group": "I4/mmm", "property": "orbital make-up of the electronic states", "method": {"name": "r²SCAN, with Löwdin's projections of the states", "program": "our DFT code", "known_error": "In our tests on 61 crystals, our DFT code and VASP agreed within 0.05 eV on a centre and 1 point on a share nine times in ten, but another choice of orbitals often changes a share by 10 to 60% of itself, and typically moves a centre by 0.1 eV, or by 0.3 for an early metal's d and 0.7 for a metal's p."}, "notes": ["Our DFT code projects the states on free atoms' orbitals, made orthogonal by Löwdin's method, and our own script averages over energy, so counts and shares are approximate.", "A shell's centre is the mean energy of the middle 80% of its filled states, over all its element's atoms, and its marks are the means around their 10% and 90% points. Its count includes its share of the bonds, so a formally empty shell has one too.", "Energies are from the Fermi level, and states are counted down to −12 eV, or −17 for Zr 4d and Al 3p. A shell may have gaps between its marks, so its centre is a mean and needn't be a level. Weight in a distant band can pull a mark far out, and the centre too.", "Densities of states are of both spins, and are converged to about 5%, except beside narrow peaks and in dips. Those at the Fermi level are averaged over about 0.1 eV, so beside a steep edge they take in its tail.", "The rest of the states lies in shells that aren't named, such as most elements' outer s, or in no orbital, as between the atoms. Most metals' empty p shells aren't projected on, so their neighbours' counts and shares take in part of that weight."], "structure": {"cell": {"a": 4.536, "c": 16.913}, "sites": [["Zr", "4e", 0, 0, 0.2488], ["Zr", "8g", 0, 0.5, 0.117], ["Ag", "2a", 0, 0, 0], ["Al", "2b", 0, 0, 0.5]], "relaxed_in": "r²SCAN", "starting_structure": "a calculated one from the Alexandria database"}, "values": {"filled_shells": {"Zr 4d": {"electrons_per_atom": 3.1, "centre_eV": -1.49, "lower_mark_eV": -3.3, "upper_mark_eV": -0.3}, "Ag 4d": {"electrons_per_atom": 9.7, "centre_eV": -5.38, "lower_mark_eV": -5.6, "upper_mark_eV": -4.5}, "Al 3p": {"electrons_per_atom": 2.5, "centre_eV": -2.35, "lower_mark_eV": -4.9, "upper_mark_eV": -0.4}}, "states_at_the_fermi_level_per_eV_per_atom": 1.14, "mean_states_per_eV_per_atom_in_ranges_from_the_fermi_level": {"−1.5 to 0 eV": 1.01, "−0.3 to 0 eV": 0.87, "0 to 0.3 eV": 1.05, "0 to 1.5 eV": 1.13}, "shares_at_the_fermi_level_percent": {"Zr 4d": 75, "Al 3p": 8, "Ag 4d": 1, "the rest": 16}, "states_at_the_fermi_level_per_eV_per_atom_of_its_element": {"Zr 4d": 1.13, "Ag 4d": 0.12, "Al 3p": 0.72}}, "ground_state": {"method": "r²SCAN", "program": "our DFT code", "energy_above_hull_meV_per_atom": 89, "magnetic_order": "none"}, "notes_on_the_results": {"notes": ["Within 1.5 eV of the Fermi level the density of states, per eV and atom and averaged over about 0.1 eV, is highest (1.64) at +1.45 eV. Within 1.5 eV of the Fermi level it is lowest (0.71) at −0.25 eV."]}, "run_times": {"this_property": ["Our DFT code, r²SCAN single point with density of states (8 atoms, 8×8×8 k-mesh, 15×15×15 k-mesh for the density of states): 19 s on 16 vCPUs (AMD EPYC)."]}}